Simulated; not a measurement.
{"formula": "K2Mg(CO3)2", "space_group": "R-3m", "property": "relaxed structure and ground state", "method": {"name": "RPBE", "program": "dft", "in_general": "The crystal is relaxed with density functional theory in a plane-wave PAW code, using RPBE, a GGA functional, with spin. DFT starts from a learned potential's guess (PET-MAD or PET-OMat) where that lies near the starting structure, and from the starting structure too where the guess goes far. A few collinear magnetic orders are tried wherever a moment survives, and the relaxation keeps the starting symmetry unless such an order lowers it. All this is at 0 K, for perfectly ordered crystals, without zero-point energy, spin–orbit coupling, a Hubbard U or long-range dispersion forces."}, "values": {"volume_Å3_per_atom": 13.71, "density_g_per_cm3": 2.45, "formation_energy_eV_per_atom": -1.764, "band_gap_eV": 4.18, "least_direct_gap_eV": 4.18, "magnetic_order": "none"}, "structure": {"cell": {"a": 5.278, "c": 18.746}, "sites": [["K", "6c", 0, 0, 0.2153], ["Mg", "3a", 0, 0, 0], ["C", "6c", 0, 0, 0.4004], ["O", "18h", 0.1427, 0.8573, 0.5982]], "relaxed_in": "RPBE", "starting_structure": "a calculated one from the Materials Project", "before_relaxation": {"space_group": "R-3m", "cell": {"a": 5.16, "c": 17.102}, "sites": [["K", "6c", 0, 0, 0.2105], ["Mg", "3a", 0, 0, 0], ["C", "6c", 0, 0, 0.4041], ["O", "18h", 0.1446, 0.8554, 0.5947]]}}, "notes_on_the_results": {"notes": ["Relaxed K₂Mg(CO₃)₂: space group R-3m, 11 atoms in the primitive cell, 13.71 Å³ per atom, 2.45 g/cm³", "Neighbours: K has 9 O (6 at 2.81 and 3 at 3.26 Å) and 4 C (3 at 3.19 and 1 at 3.47 Å) [3 more O at 3.73 Å]. Mg has 6 O at 2.16 Å [MgO₆ octahedron]. C has 3 O at 1.30 Å and 4 K (3 at 3.19 and 1 at 3.47 Å). O has 1 C at 1.30 Å, 1 Mg at 2.16 Å and 3 K (2 at 2.81 and 1 at 3.26 Å). The shortest K–K distance is 3.55 Å and K–Mg 3.77 Å.", "The strongest bonds, judged by their lengths, form a three-dimensional network, which would be layers without the K–O bonds of 3.26 Å or more.", "Formation energy: −1.764 eV per atom, from bcc K (space group Im-3m), hcp Mg (space group P6_3/mmc), graphite (space group P6_3/mmc) and O₂ molecules.", "Magnetism: no moments survive from a start with parallel spins.", "Band gap (RPBE): 4.18 eV, direct, at Γ."]}, "run_times": {"this_calculation": ["RPBE single point, 2 runs (11 atoms): 5 s (245 k-points) and 6 s (108 k-points, spin-polarised) on 4 vCPUs (AMD EPYC).", "RPBE relaxation, 2 runs (11 atoms, 108 k-points): 4 s (2 steps) and 8 s (8 steps) on 4 vCPUs (AMD EPYC).", "RPBE single point with band energies, 2 runs (11 atoms, 108 k-points): 5 s (bands at 13 k-points) and 10 s (bands at 60 k-points) on 4 vCPUs (AMD EPYC).", "Together these used 2.5 vCPU-minutes."]}}